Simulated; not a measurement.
{"formula": "TiAgZn4", "space_group": "P6/mmm", "property": "Bader charges", "method": {"name": "r²SCAN, with Bader's analysis of the density", "program": "our DFT code", "known_error": "In our tests on over 100 crystals, our DFT code's and VASP's mean charges of an element differed by 0.01 e in the median, and by about 0.3 e at most, in perchlorates, where our DFT code's match a calculation with all the electrons."}, "notes": ["A Bader charge is not an oxidation state: in a salt it's usually smaller, and in an alloy it also counts how the atoms share the space.", "Our own script averages the atoms' charges, and gives any maximum of the density on a bond between two like atoms of a non-metal or metalloid to those atoms.", "Electrons between the atoms, as in an electride, count as an atom's unless the density has a maximum there."], "caution": "The crystal's structure or ground state is in some doubt; see the notes after the results.", "values": {"mean_charges_e": {"Ti": 1.29, "Ag": -0.39, "Zn": -0.23}, "mean_basin_volumes_Å3": {"Ti": 11.2, "Ag": 18.9, "Zn": 15.2}}, "structure": {"cell": {"a": 4.25, "c": 5.802}, "sites": [["Ti", "1a", 0, 0, 0], ["Ag", "1b", 0, 0, 0.5], ["Zn", "4h", "1/3", "2/3", 0.2381]], "relaxed_in": "r²SCAN", "starting_structure": "a calculated one from the Alexandria database"}, "ground_state": {"method": "r²SCAN", "program": "our DFT code", "energy_above_hull_meV_per_atom": 44, "magnetic_order": "ferromagnetic", "kind_of_order_is_decided_in_this_method": false}, "notes_on_the_results": {"notes": ["The remaining notes are on the crystal's structure and ground state.", "The magnetic order is undecided, since the lowest states are too close to rank with confidence. DFT often gives a metal weak moments that the real one lacks, so this one's may not be real."]}, "run_times": {"this_property": ["Our DFT code, r²SCAN single point with Bader charges (6 atoms, 12×12×12 k-mesh, spin-polarised): 73 s on 4 vCPUs (AMD EPYC)."]}}